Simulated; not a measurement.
{"formula": "FeRh2Cu", "space_group": "Fm-3m", "property": "plasma frequency and Fermi velocity", "method": {"name": "r²SCAN", "program": "The DFT code and BoltzTraP2 26.3.1", "known_error": "In our tests on 28 metals, its plasma frequencies missed the measured ones by 13% in the median and were mostly too high, most of all in the magnets Fe and FeSn, at 1.7 and 2.6 times the measured."}, "notes": ["BoltzTraP2 interpolated the bands from 5753 irreducible k-points. The sums over the Fermi surface are at 300 K, without spin–orbit coupling, averaged over magnetic domains. The plasma frequency is Drude's, unscreened. All electrons are taken to have one mean free path λ, which isn't calculated. Correlations that make electrons heavier are left out.", "These are the figures of the magnetic order that is given, and can change much with that order.", "The remaining notes are on the crystal's structure and ground state.", "r²SCAN puts the magnetic metals Cr, Fe and Co too low in energy beside many of their compounds, so one that has been made can seem unstable, most of all where that element is among its competing phases.", "r²SCAN can give a metal moments that are too large, or that the real one lacks, and can choose the wrong order."], "caution": "The crystal's structure or ground state is in some doubt; see the notes after the results.", "values": {"plasma_frequency_eV": 3.02, "rms_fermi_velocity_1e5_m_per_s": 2.5, "resistivity_times_mean_free_path_1e-16_ohm_m2": 15.6}, "structure": {"cell": {"a": 5.921}, "sites": [["Fe", "4a", 0, 0, 0], ["Rh", "8c", 0.25, 0.25, 0.25], ["Cu", "4b", 0.5, 0.5, 0.5]], "relaxed_in": "r²SCAN", "starting_structure": "a calculated one from the Alexandria database"}, "ground_state": {"method": "r²SCAN", "program": "dft", "energy_above_hull_meV_per_atom": 53, "magnetic_order": "antiferromagnetic"}, "notes_on_the_results": {"notes": ["On their own k-mesh, these sums have 0.72 states per eV and atom at the Fermi level.", "The remaining notes are on the crystal's structure and ground state.", "In its magnetic order, a distortion shifts atoms by up to 0.03 Å, which is averaged out in the structure that is given.", "The ground state leaves out spin–orbit coupling, which is strong on Rh, and can change or remove the moments, and with them the order and any gap."]}, "run_times": {"this_property": ["r²SCAN single point with band energies, 42 runs (16 atoms, 1,024 k-points, spin-polarised): from 41 s (bands at 49 k-points) to 1.7 min (bands at 303 k-points) on 16 vCPUs, summing to 50 min.", "BoltzTraP2, band interpolation and Boltzmann transport, 5 runs (16 atoms, 24 bands): from 5 s (49 irreducible k-points) to 34 s (1,909 irreducible k-points) on 4 vCPUs, summing to 63 s.", "BoltzTraP2, band interpolation and Boltzmann transport (16 atoms, 24 bands, 5,753 irreducible k-points): 2.8 min on 32 vCPUs (AMD EPYC).", "Together these used 15 vCPU-hours."]}}